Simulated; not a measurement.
{"formula": "AuScO3", "space_group": "Cmmm", "property": "refractive index and optical absorption", "method": {"name": "r²SCAN by independent particles, moved to HSE06's gap, without excitons, local fields, phonons or spin–orbit coupling", "program": "dft", "known_error": "In our tests on 54 crystals with direct gaps over 1.2 eV, it missed the refractive index measured below the gap by 3% on average, while Abbe numbers were about a quarter too high, and absorption near the edge was often only half the measured."}, "notes": ["If p, d or f levels of Au form a band edge, spin–orbit coupling mixes them, which can brighten a weak or forbidden transition, though not one that parity forbids, and can shrink the spread between polarisations.", "The onsets share the error of HSE06's gap. In our one test on a compound with trivalent Cu, Ag or Au, the mixed-valent AgO, HSE06's gap was a few tenths of an eV narrower than the measured one, though it often overstates other metals' gaps between d levels.", "Coordinates of k are in the reciprocal axes of the conventional cell."], "caution": "Some of these results are doubtful; see the notes after them.", "structure": {"cell": {"a": 8.07, "b": 10.085, "c": 3.159}, "sites": [["Au", "2a", 0, 0, 0], ["Au", "2b", 0.5, 0, 0], ["Sc", "4f", 0.25, 0.25, 0.5], ["O", "4j", 0, 0.1312, 0.5], ["O", "8p", 0.1697, 0.3604, 0]], "relaxed_in": "r²SCAN", "starting_structure": "a calculated one from the Alexandria database"}, "values": {"refractive_index_at_long_wavelengths": 2.35, "electronic_permittivity": 5.5, "refractive_index_at_589_nm": 2.55, "refractive_index_at_589_nm_by_polarisation": {"along a": 2.21, "along b": 2.78, "along c": 2.63}, "birefringence_at_long_wavelengths": 0.36, "birefringence_at_589_nm": 0.57, "abbe_number": null, "onset_of_direct_absorption_at_1_per_μm_eV": 2.44, "onset_above_band_gap_eV": 0.24, "onset_of_direct_absorption_at_10_per_μm_eV": 2.51, "direct_absorption_at_589_nm_per_μm": 0, "efficiency_of_an_ideal_solar_cell_0.5_μm_thick_by_direct_absorption_percent": 12.0}, "ground_state": {"method": "r²SCAN", "program": "dft", "energy_above_hull_meV_per_atom": 49, "magnetic_order": "none"}, "notes_on_the_results": {"notes": ["Every transition is moved up by 1.18 eV, which makes the least direct gap 2.44 eV, as in HSE06. The band gap in HSE06 is 2.20 eV, and without phonons nothing is absorbed between the two.", "The transition across r²SCAN's least direct gap, at a point near k = (0, 0.4, 0.5), is weak: its Kane energy 2|p|²/m is 0.20 eV, as a mean over polarisations (0.00 along a, 0.00 along b and 0.59 along c). No transition at that point up to 3.0 eV higher has a mean Kane energy of 1 eV. But absorption is strong just above that gap, so the transition across the least direct gap doesn't describe the edge.", "Some polarisation reaches 1 per μm at 2.44 eV, and at 2.68 eV all of them do, a spread of 0.24 eV. By axis, it is first reached at 2.68 eV along a, 2.46 eV along b and 2.44 eV along c.", "Up to 9 eV, the mean ε₂, smoothed, has peaks of 2.5 at 2.7 eV, 3.1 at 4.3 eV, 5.2 at 5.5 eV and 7.4 at 7.2 eV.", "The mean index rises by 0.3051 from 656 to 486 nm, for an Abbe number of 5.1, which doesn't count, since the crystal absorbs at or near those wavelengths.", "Sunlight (AM1.5G) offers 10.6 mA/cm² above the band gap of 2.20 eV, of which a film 500 nm thick on a mirror, with no reflection at its front, absorbs 6.9 by direct transitions. With only the radiative loss of a perfect absorber with that gap, a film's efficiency would be 12.0%.", "Spin–orbit coupling, which is left out, widens the least direct gap by 0.05 eV, and may move the onsets by as much.", "In hindsight, the test on AgO probably shows no error of HSE06's.", "The remaining notes are on the crystal's structure and ground state.", "In our tests on compounds of Rh, Ir, Pd, Pt or Au with oxygen or a halogen, so narrow a gap in r²SCAN was typically 45 to 65% narrower than HSE06's, which may itself be too wide."]}, "run_times": {"this_property": ["HSE06 single point with band energies, 2 runs (10 atoms, 150 k-points): 22 s (bands at 5 k-points) and 23 s (bands at 1 k-point) on 16 vCPUs (AMD EPYC).", "r²SCAN single point with independent-particle optics, 2 runs (10 atoms, 144 k-points): 11 s (1 k-point for the optics, 24 empty bands) and 3.5 min (39 empty bands) on 4 vCPUs (AMD EPYC).", "Together these used 27 vCPU-minutes."]}}